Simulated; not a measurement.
{"formula": "SrAlIO6", "space_group": "P-31c", "property": "Bader charges", "method": {"name": "r²SCAN, with Bader's analysis of the density", "program": "our DFT code", "known_error": "In our tests on over 100 crystals, our DFT code's and VASP's mean charges of an element differed by 0.01 e in the median, and by about 0.3 e at most, in perchlorates, where our DFT code's match a calculation with all the electrons."}, "notes": ["A Bader charge is not an oxidation state: in a salt it's usually smaller, and in an alloy it also counts how the atoms share the space.", "Our own script averages the atoms' charges, and gives any maximum of the density on a bond between two like atoms of a non-metal or metalloid to those atoms.", "The values leave out spin–orbit coupling.", "The remaining notes are on the crystal's structure and ground state.", "The gap in r²SCAN is typically 20 to 30% too narrow, by our tests."], "structure": {"cell": {"a": 5.035, "c": 10.849}, "sites": [["Sr", "2b", 0, 0, 0], ["Al", "2c", "1/3", "2/3", 0.25], ["I", "2d", "2/3", "1/3", 0.25], ["O", "12i", 0.0043, 0.3825, 0.6523]], "relaxed_in": "r²SCAN", "starting_structure": "a calculated one from the Alexandria database"}, "values": {"mean_charges_e": {"Sr": 1.72, "Al": 2.59, "I": 3.66, "O": -1.33}, "mean_basin_volumes_Å3": {"Sr": 17.6, "Al": 3.2, "I": 8.4, "O": 15.0}}, "ground_state": {"method": "r²SCAN", "program": "our DFT code", "energy_above_hull_meV_per_atom": 0, "magnetic_order": "none"}, "run_times": {"this_property": ["Our DFT code, r²SCAN single point with Bader charges (18 atoms, 256 k-points): 28 s on 4 vCPUs (Intel Xeon)."]}}